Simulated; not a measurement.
{"formula": "SrZnO2", "space_group": "Pnma", "property": "orbital make-up of the electronic states", "method": {"name": "r²SCAN, with Löwdin's projections of the states", "program": "our DFT code", "known_error": "In our tests on 61 crystals, our DFT code and VASP agreed within 0.05 eV on a centre and 1 point on a share nine times in ten, but another choice of orbitals often changes a share by 10 to 60% of itself, and typically moves a centre by 0.1 eV, or by 0.3 for an early metal's d and 0.7 for a metal's p."}, "notes": ["Our DFT code projects the states on free atoms' orbitals, made orthogonal by Löwdin's method, and our own script averages over energy, so counts and shares are approximate.", "A shell's centre is the mean energy of the middle 80% of its filled states, over all its element's atoms, and its marks are the means around their 10% and 90% points. Its count includes its share of the bonds, so a formally empty shell has one too.", "What a shell has below the lowest energy that is counted, as in the 2s bands of N, O and F, is left out, so its count can be short.", "In our tests against measurement (in arXiv:1505.05245 and arXiv:2007.11150), r²SCAN put the d states of Zn and Cd 1.6 to 3.2 eV too high.", "Energies are from the valence-band top, and states are counted down to −12 eV, or −17 for Zn 3d. A shell may have gaps between its marks, so its centre is a mean and needn't be a level. Weight in a distant band can pull a mark far out, and the centre too.", "The shares of the highest filled and the lowest empty state are means over any states that are degenerate with them. Those within 0.3 eV can differ, since a flatter band nearby can outweigh that state.", "The empty d shell of Sr is projected on for the shares, and not for the counts.", "The d shell of Sr is wide enough to take in part of the neighbours' states, so its weight in the filled states can be too high.", "The remaining notes are on the crystal's structure and ground state.", "The gap in r²SCAN is typically 20 to 30% too narrow, by our tests."], "caution": "Some of these results are doubtful; see the notes after them.", "structure": {"cell": {"a": 5.818, "b": 3.337, "c": 11.331}, "sites": [["Sr", "4c", 0.1924, 0.25, 0.1311], ["Zn", "4c", 0.2935, 0.25, 0.8689], ["O", "4c", 0.049, 0.25, 0.7418], ["O", "4c", 0.2619, 0.25, 0.4585]], "relaxed_in": "r²SCAN", "starting_structure": "a measured one from the Crystallography Open Database"}, "values": {"filled_shells": {"Zn 3d": {"electrons_per_atom": 9.9, "centre_eV": -4.87, "lower_mark_eV": -5.6, "upper_mark_eV": -2.6}, "O 2p": {"electrons_per_atom": 5.4, "centre_eV": -1.92, "lower_mark_eV": -5.0, "upper_mark_eV": -0.6}}, "shares_within_0.3_eV_of_the_valence_band_top_percent": {"O 2p": 82, "Zn 3d": 14, "Sr 4d": 1, "the rest": 2}, "shares_within_0.3_eV_of_the_conduction_band_bottom_percent": {"O 2p": 11, "Sr 4d": 3, "Zn 3d": 1, "the rest": 85}, "shares_of_the_highest_filled_state_percent": {"O 2p": 84, "Zn 3d": 13, "Sr 4d": 2, "the rest": 2}, "shares_of_the_lowest_empty_state_percent": {"O 2p": 7, "Sr 4d": 3, "Zn 3d": 1, "the rest": 89}}, "ground_state": {"method": "r²SCAN", "program": "our DFT code", "energy_above_hull_meV_per_atom": 0, "magnetic_order": "none"}, "notes_on_the_results": {"notes": ["The rest of the states lies in shells that aren't named, such as most elements' outer s, or in no orbital, as between the atoms. At the conduction-band bottom it is so large that the named shells are a poor description. Most metals' empty p shells aren't projected on, so their neighbours' counts and shares take in part of that weight.", "The remaining notes are on the crystal's structure and ground state.", "Learned potentials relaxed some other structures of this formula and put them higher, and DFT didn't calculate them, so one may still be lower."]}, "run_times": {"this_property": ["Our DFT code, r²SCAN single point with density of states, 2 runs (16 atoms, 120 k-points, 850-point k-mesh for the density of states): 21 to 25 s each on 16 vCPUs.", "Of these, the runs added for the analysis of the shells used 6.7 vCPU-minutes.", "Of these, the runs added for the analysis of the band edges used 5.6 vCPU-minutes."]}}